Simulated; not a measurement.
{"formula": "CsSbTeO6", "space_group": "P312", "property": "electric field gradients and quadrupole couplings", "method": {"name": "r²SCAN", "program": "dft", "known_error": "In our tests on 74 crystals, 83 quadrupole couplings of various elements lay typically 10% from the measured ones, and within 25% four times in five, though small ones can be far off."}, "notes": ["The gradients are for atoms at rest. Vzz is the tensor's principal value of largest size. A coupling is the size of eQVzz/h, for the isotope's tabulated quadrupole moment Q (Stone, IAEA, INDC(NDS)-0833, 2021).", "Spin–orbit coupling is left out, which can move the gradients at and beside Sb and Te. In our tests it moved some heavy elements' by next to nothing, and Bi's in Bi₂Se₃ by over half.", "The remaining notes are on the crystal's structure and ground state.", "The gap in r²SCAN is typically 20 to 30% too narrow, by our tests."], "caution": "Some of these results are doubtful; see the notes after them.", "values": {"sites": {"Cs": {"Vzz_1e21_V_per_m2": -13.8, "asymmetry": 0.0, "isotope": "133Cs", "quadrupole_coupling_size_MHz": 1.15, "highest_NQR_line_MHz": 0.246}, "Sb": {"Vzz_1e21_V_per_m2": 4.52, "asymmetry": 0.0, "Vzz_axis": "along c", "isotope": "121Sb", "quadrupole_coupling_size_MHz": 59.3, "highest_NQR_line_MHz": 17.8}, "Te": {"Vzz_1e21_V_per_m2": 3.23, "asymmetry": 0.0}, "O": {"Vzz_1e21_V_per_m2": 11.0, "asymmetry": 0.84, "isotope": "17O", "quadrupole_coupling_size_MHz": 6.82, "highest_NQR_line_MHz": 1.85}}}, "structure": {"cell": {"a": 5.261, "c": 6.838}, "sites": [["Cs", "1a", 0, 0, 0], ["Sb", "1d", "1/3", "2/3", 0.5], ["Te", "1f", "2/3", "1/3", 0.5], ["O", "6l", 0.3903, 0.0083, 0.6617]], "relaxed_in": "r²SCAN", "starting_structure": "a calculated one from the Alexandria database"}, "ground_state": {"method": "r²SCAN", "program": "dft", "energy_above_hull_meV_per_atom": 34, "magnetic_order": "none"}, "notes_on_the_results": {"notes": ["By Löwdin's projections, Sb's p orbital along the axis of Vzz holds 0.57 electrons, and the two across it 0.59 each on average. These counts move charge from anions to cations, so they compare only between sites with like neighbours, and to about 0.03 electron. In our tests an imbalance of under 0.2 electron followed the gradient poorly.", "Where the asymmetry is near 1, Vzz's sign and axis say little.", "The remaining notes are on the crystal's structure and ground state.", "The crystal lies 34 meV per atom above another structure of this formula, one from the Materials Project in space group Imma."]}, "run_times": {"this_property": ["r²SCAN single point with electric field gradients (9 atoms, 294 k-points): 19 s on 4 vCPUs (Intel Xeon).", "r²SCAN single point (9 atoms, 294 k-points): 21 s on 4 vCPUs (Intel Xeon).", "Together these used 2.7 vCPU-minutes."]}}